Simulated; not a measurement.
{"formula": "Rb2CuAuBr2Cl4", "space_group": "I4/mmm", "property": "electric field gradients and quadrupole couplings", "method": {"name": "r²SCAN+rVV10", "program": "dft", "known_error": "These runs use's own PAW data, which differ from the ground state's."}, "notes": ["The gradients are for atoms at rest. Vzz is the tensor's principal value of largest size. A coupling is the size of eQVzz/h, for the isotope's tabulated quadrupole moment Q (Stone, IAEA, INDC(NDS)-0833, 2021).", "Spin–orbit coupling is left out, which can move the gradients at and beside Au. In our tests it moved some heavy elements' by next to nothing, and Bi's in Bi₂Se₃ by over half.", "The remaining notes are on the crystal's structure and ground state.", "r²SCAN binds monovalent Cu in halides too weakly against divalent Cu and the metal, by 0.3 to 0.5 eV for each Cu atom in our tests against measurement. So it makes the real CuCl, CuBr and CuI unstable, and halides with less Cu too stable.", "r²SCAN+rVV10 puts Cu's and Ag's filled d levels too high, so such a compound's gap is typically 1 to 2 eV too narrow, and can close."], "structure": {"cell": {"a": 7.037, "c": 10.911}, "sites": [["Rb", "4d", 0, 0.5, 0.25], ["Cu", "2a", 0, 0, 0], ["Au", "2b", 0, 0, 0.5], ["Br", "4e", 0, 0, 0.2138], ["Cl", "8h", 0.262, 0.262, 0]], "relaxed_in": "r²SCAN+rVV10", "starting_structure": "a calculated one from the Open Quantum Materials Database"}, "values": {"sites": {"Rb": {"Vzz_1e21_V_per_m2": 1.25, "asymmetry": 0.0, "isotope": "87Rb", "quadrupole_coupling_size_MHz": 4.02, "highest_NQR_line_MHz": 2.01}, "Cu": {"Vzz_1e21_V_per_m2": -3.9, "asymmetry": 0.0, "isotope": "63Cu", "quadrupole_coupling_size_MHz": 20.7, "highest_NQR_line_MHz": 10.4}, "Au": {"Vzz_1e21_V_per_m2": -0.82, "asymmetry": 0.0, "Vzz_axis": "along c", "isotope": "197Au", "quadrupole_coupling_size_MHz": 10.8, "highest_NQR_line_MHz": 5.41}, "Br": {"Vzz_1e21_V_per_m2": 27.9, "asymmetry": 0.0, "isotope": "79Br", "quadrupole_coupling_size_MHz": 208, "highest_NQR_line_MHz": 104}, "Cl": {"Vzz_1e21_V_per_m2": 26.0, "asymmetry": 0.04, "isotope": "35Cl", "quadrupole_coupling_size_MHz": 51.3, "highest_NQR_line_MHz": 25.7}}}, "ground_state": {"method": "r²SCAN+rVV10", "program": "dft", "energy_above_hull_meV_per_atom": 30, "magnetic_order": "none"}, "notes_on_the_results": {"notes": ["By Löwdin's projections in the DFT code, Au's d orbitals hold 9.38 electrons, and dxy + dx²−y² − (dxz + dyz)/2 − dz² is −0.46, with z along the axis of Vzz. These counts move charge from anions to cations, so they compare only between sites with like neighbours, and to about 0.03 electron. A positive imbalance makes Vzz more positive, but uneven p orbitals, which aren't counted, often outweigh it.", "The gradient at Au is less sure than the known error says. Those of linear gold(I) were 11 to 38% too small, and those of square-planar gold(III) up to 1.9 mm/s off, most of all where the measured one is near zero."]}, "run_times": {"this_property": ["r²SCAN+rVV10 single point with electric field gradients (10 atoms, 144 k-points): 20 s on 4 vCPUs (Intel Xeon).", "r²SCAN+rVV10 single point (10 atoms, 144 k-points): 28 s on 4 vCPUs (Intel Xeon).", "Together these used 3.2 vCPU-minutes."]}}